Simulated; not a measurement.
{"formula": "Ag4AsSe5", "space_group": "I4", "property": "electric field gradients and quadrupole couplings", "method": {"name": "r²SCAN", "program": "dft", "known_error": "In our tests on 74 crystals, 83 quadrupole couplings of various elements lay typically 10% from the measured ones, and within 25% four times in five, though small ones can be far off."}, "notes": ["The gradients are for atoms at rest. Vzz is the tensor's principal value of largest size. A coupling is the size of eQVzz/h, for the isotope's tabulated quadrupole moment Q (Stone, IAEA, INDC(NDS)-0833, 2021). A site's number counts its element's sites in the structure's order."], "caution": "Some of these results are doubtful; see the notes after them.", "structure": {"cell": {"a": 8.755, "c": 5.462}, "sites": [["Ag", "8c", 0.1034, 0.2954, 0], ["As", "2a", 0, 0, 0.489], ["Se", "2a", 0, 0, 0.0396], ["Se", "8c", 0.0858, 0.2935, 0.5016]], "relaxed_in": "r²SCAN", "starting_structure": "a calculated one from the Alexandria database"}, "values": {"sites": {"Ag": {"Vzz_1e21_V_per_m2": 1.58, "asymmetry": 0.29}, "As": {"Vzz_1e21_V_per_m2": -2.77, "asymmetry": 0.0, "Vzz_axis": "along c (towards a neighbouring Se)", "isotope": "75As", "quadrupole_coupling_size_MHz": 20.8, "highest_NQR_line_MHz": 10.4}, "Se1": {"Vzz_1e21_V_per_m2": 21.5, "asymmetry": 0.0}, "Se2": {"Vzz_1e21_V_per_m2": 7.23, "asymmetry": 0.42}}}, "ground_state": {"method": "r²SCAN", "program": "dft", "energy_above_hull_meV_per_atom": 51, "magnetic_order": "none"}, "notes_on_the_results": {"notes": ["By Löwdin's projections, As's p orbital along the axis of Vzz holds 0.94 electrons, and the two across it 0.93 each on average. These counts move charge from anions to cations, so they compare only between sites with like neighbours, and to about 0.03 electron. In our tests an imbalance of under 0.2 electron followed the gradient poorly.", "At Ag, Se1 and Se2, a coarser mesh of k-points may change the gradient by up to a quarter, or by 0.04 × 10²¹ V/m² where it is small."]}, "run_times": {"this_property": ["r²SCAN single point with electric field gradients, 2 runs (10 atoms): 14 s (1,215 k-points) and 41 s (2,048 k-points) on 16 vCPUs.", "r²SCAN single point (10 atoms, 500 k-points): 60 s on 4 vCPUs (Intel Xeon).", "Together these used 19 vCPU-minutes."]}}